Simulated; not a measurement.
{"molecule": "C2H5F", "what": "How fluoroethane ionises, takes up an electron and breaks into ions, in the gas", "formula": "C2H5F", "smiles": "CCF", "about": "Each species is calculated as one molecule in vacuum, in its lowest form found. Molecules are chosen to fill series, and some have never been made.", "series": ["The ions of fluoroethanes, in the gas", "The ions of ethyl halides, in the gas", "Ions by the loss of F from fluoroethanes, in the gas", "Ions by the loss of all but C2H5 from ethyl halides, in the gas", "Ions by the loss of CH3 from fluoroethanes, in the gas", "Ions by the loss of CH3 from ethyl halides, in the gas", "Ions by the loss of H from fluoroethanes, in the gas", "Ions by the loss of H from ethyl halides, in the gas"], "method": {"program": "PySCF 2.15.1, with density fitting. Our own code converges most of its orbitals, by direct minimisation, moves the atoms, and does some of its sums in a faster order.", "structures": "Relaxed in ωB97X-D3(BJ) and def2-TZVP (def2-SVP on C and H past 12 atoms), with core potentials beyond Kr, and with diffuse s and p functions for an anion. Differences of its forces gave the harmonic vibrations. Hirshfeld's charges and spins rest on spherical, spin-restricted Hartree–Fock atoms in their ground configurations, with fractional fillings.", "search": "A neutral's shapes, conformers and spins were searched with the learned potential OrbMol-v2, and then with DFT. Each ion was relaxed in its likely spins, first in def2-SVP, from the neutral's structure, from forms that the potential proposed and, with up to 8 atoms, from stretched and bent ones. It's the lowest form that any start reached, even if its bonds changed. Other isomers weren't searched for, and may lie lower.", "energies": "Differences of single points on those structures, with all electrons and scalar relativity (X2C), in x2c-TZVPPall with diffuse s, p and d functions (on H, x2c-TZVPall with a diffuse s). Each electronic state is the lowest found in ωB97X-D3(BJ), and the other methods start from it. Open shells are unrestricted, and so is a singlet where that was found to lower it. The main method is ωB97M-V, whose VV10 term is added after convergence, and B2GP-PLYP is a double hybrid. Each species has the spin that is lowest in ωB97M-V, unless all three other functionals put another lower. PBE0, and r²SCAN more so, tend to spread a hole or an extra electron too widely, which makes such ions too stable. An anion counts only if it holds its electron, in ωB97M-V and at its own structure, since the energy of one that doesn't depends on the basis.", "CCSD(T)": "On BHandHLYP's determinant of the same state, in x2c-QZVPPall with diffuse s to f functions (on H, x2c-TZVPPall with diffuse s and p). The empty orbitals are cut to the natural ones with fillings over about 10⁻⁴, and MP2 adds the rest. The valence is correlated, with the outer core of groups 1 to 12 and the filled d shell of groups 13 and 14. It isn't extrapolated to a complete basis.", "shared_terms": "Every method's value includes the same spin–orbit shift, from two-component X2C with Boettger's screening, in a split-valence basis, with 30% exact and 70% non-collinear Slater exchange, whose spin part is scaled where a transition metal's spin would otherwise change. In tests that scaling itself lowered a state by up to 0.14 eV (2% of an ionisation energy), and which states had it isn't recorded. The shift can also miss much of a degenerate level's lowering, which matters most in small radicals of heavy metals. Adiabatic values and thresholds are for 0 K, with the same unscaled zero-point energies. Vertical ones have none. An affinity is positive where the anion lies below the neutral.", "neutrals_whose_search_was_refined_in_PBE0-D3(BJ)_in_dft": ["C2H5", "CH2F", "CH3"]}, "checks_against_measurements": ["On 58 measured vertical ionisation energies of main-group molecules (all closed-shell, and mostly halides, hydrides and organics), ωB97M-V is off by a mean of 0.14 eV (1.3%), which passes the limit of 3% that was set beforehand, as do its trends. Its mean signed error is -0.7%, and its largest is 0.64 eV. Its differences between related molecules are 8% off, and 123 of the 123 that are clearly not zero have the right sign. The other methods' mean errors are PBE0-D3(BJ) 2.6% on 58, r²SCAN-D4 3.9% on 58, B2GP-PLYP-D3(BJ) 1.5% on 58, CCSD(T) 0.8% on 57.", "On 34 measured adiabatic ionisation energies of main-group molecules (mostly small hydrides, halides and alkyls, and none of Ga, In, Sn or Zn), ωB97M-V is off by a mean of 0.16 eV (1.6%), which passes the limit of 3% that was set beforehand, as do its trends. Its mean signed error is -1.5%, and its largest is 0.49 eV. Its differences between related molecules are 6% off, and 62 of the 63 that are clearly not zero have the right sign. The other methods' mean errors are PBE0-D3(BJ) 2.0% on 52, r²SCAN-D4 2.6% on 52, B2GP-PLYP-D3(BJ) 1.4% on 52, CCSD(T) 0.7% on 52. Cases that ωB97M-V was probably fitted to don't count for it.", "On 16 measured thresholds of dissociative ionisation (of halomethanes, three hydrides and three carbonyls), ωB97M-V is off by a mean of 0.25 eV (2.1%), which passes the limit of 3% that was set beforehand, as do its trends. Its mean signed error is -2.1%, and its largest is 0.86 eV. Its differences between related molecules are 8% off, and 20 of the 21 that are clearly not zero have the right sign. The other methods' mean errors are PBE0-D3(BJ) 0.8% on 16, r²SCAN-D4 2.1% on 16, B2GP-PLYP-D3(BJ) 4.0% on 16, CCSD(T) 1.0% on 14.", "Vertical affinities and the other thresholds have no check of their own."], "check_of_the_search": "120 of these molecules, of up to 25 atoms, were drawn at random and calculated again from other starts, with twice the search. Of 63 main-group ones, 59 kept their ionisation energies and adiabatic affinity within 0.05 eV (about 0.5% of an ionisation energy), and in 1 a value changed by over 0.2 eV or only one search found the ion. Of 57 with a transition metal, 54 kept their ionisation energies and adiabatic affinity within 0.05 eV (about 0.5% of an ionisation energy), and in none a value changed by over 0.2 eV or only one search found the ion.", "check_in_a_second_code": "Psi4 1.11 repeated ωB97M-V's single points for 56 small molecules drawn at random, from its own first guess and with no search for the electronic state. Of 99 adiabatic ionisation energies and affinities, 88 agree within 0.02 eV (about 0.2% of an ionisation energy, or 1% of an affinity), and 9 differ by over 0.1 eV. In 8 of those Psi4's total energies are the higher, as they would be if it stopped in a higher state. The median difference is 0.3 meV. ", "doubts": ["Some of these results are doubtful; see the notes after them."], "ionisation": {"vertical_ionisation_energy": {"eV": {"ωB97M-V": 12.26, "PBE0-D3(BJ)": 12.06, "r²SCAN-D4": 11.78, "B2GP-PLYP-D3(BJ)": 12.47, "CCSD(T)": 12.65}, "agreement": "They agree on its sign, and span 0.87 eV (7% of ωB97M-V's).", "of_which_eV": {"spin–orbit": 0.0}}, "adiabatic_ionisation_energy": {"eV": {"ωB97M-V": 11.33, "PBE0-D3(BJ)": 11.26, "r²SCAN-D4": 11.11, "B2GP-PLYP-D3(BJ)": 11.36, "CCSD(T)": 11.48}, "agreement": "They agree on its sign, and span 0.37 eV (3% of ωB97M-V's).", "of_which_eV": {"zero-point": -0.12, "spin–orbit": 0.0}}, "the_ion's_relaxation_from_the_neutral's_structure_in_ωB97M-V_eV": -0.8, "the_orbital_that_is_emptied_in_ωB97M-V": {"percent_on": {"H 1s": 36, "F 2p": 33, "C 2p": 29}, "rms_radius_Å": 1.5, "without_that_electron_it_is_a": "doublet"}}, "attachment": {"notes": ["At the neutral's structure, C2H5F⁻ isn't bound in these calculations, so no vertical affinity is given.", "No form of C2H5F⁻ was found that holds its electron and lies less than 1 eV above C2H5F, in ωB97X-D3(BJ) and without zero-point energy."]}, "breaking": {"a_threshold_is": "The least energy that an electron has to bring, for two parts at rest in their lowest forms. An ion can appear later than that, since no barrier or rate of breaking is calculated, and attachment happens only at the molecule's resonances, which aren't calculated either. A negative threshold means that the step gives out energy. To break a bond into neutrals or an ion pair, an electron usually has to excite the molecule first, which can take several eV more than the energy given. Only the breaks that are listed were calculated, and another, such as one within a ligand or the loss of H2 or HX, may need less.", "breaks": [{"parts": [{"species": "C2H5", "name": "ethyl radical", "spins": {"C2H5": "doublet", "C2H5⁺": "singlet", "C2H5⁻": "singlet"}, "in_ωB97M-V_eV": {"adiabatic ionisation energy": 7.99, "adiabatic electron affinity": -0.24}}, {"species": "F", "name": "fluorine atom", "spins": {"F": "doublet", "F⁺": "triplet", "F⁻": "singlet"}, "in_ωB97M-V_eV": {"adiabatic ionisation energy": 17.43, "adiabatic electron affinity": 3.34}}], "thresholds": [{"bond dissociation energy at 0 K": "C2H5F → C2H5 + F", "eV": {"ωB97M-V": 4.83, "PBE0-D3(BJ)": 4.69, "r²SCAN-D4": 4.63, "B2GP-PLYP-D3(BJ)": 4.73, "CCSD(T)": 4.79}, "agreement": "They agree on its sign, and span 0.20 eV (4% of ωB97M-V's).", "of_which_eV": {"zero-point": -0.24, "spin–orbit": 0.0}}, {"dissociative ionisation": "e⁻ + C2H5F → C2H5⁺ + F + 2 e⁻", "eV": {"ωB97M-V": 12.82, "PBE0-D3(BJ)": 12.85, "r²SCAN-D4": 12.91, "B2GP-PLYP-D3(BJ)": 12.81, "CCSD(T)": 12.88}, "agreement": "They agree on its sign, and span 0.10 eV (1% of ωB97M-V's).", "of_which_eV": {"zero-point": -0.2, "spin–orbit": 0.0}, "dissociation_energy_of_C2H5F⁺_into_these_in_ωB97M-V_eV": 1.5}, {"dissociative ionisation": "e⁻ + C2H5F → C2H5 + F⁺ + 2 e⁻", "eV": {"ωB97M-V": 22.26, "PBE0-D3(BJ)": 22.12, "r²SCAN-D4": 22.15, "B2GP-PLYP-D3(BJ)": 22.1, "CCSD(T)": 22.12}, "agreement": "They agree on its sign, and span 0.16 eV (1% of ωB97M-V's).", "of_which_eV": {"zero-point": -0.24, "spin–orbit": 0.0}, "dissociation_energy_of_C2H5F⁺_into_these_in_ωB97M-V_eV": 10.93}, {"dissociative attachment": "e⁻ + C2H5F → C2H5⁻ + F", "eV": {"ωB97M-V": 5.07, "PBE0-D3(BJ)": 5.08, "r²SCAN-D4": 5.07, "B2GP-PLYP-D3(BJ)": 5.07, "CCSD(T)": 5.02}, "agreement": "They agree on its sign, and span 0.06 eV (1% of ωB97M-V's).", "of_which_eV": {"zero-point": -0.28, "spin–orbit": 0.0}}, {"dissociative attachment": "e⁻ + C2H5F → C2H5 + F⁻", "eV": {"ωB97M-V": 1.49, "PBE0-D3(BJ)": 1.47, "r²SCAN-D4": 1.34, "B2GP-PLYP-D3(BJ)": 1.37, "CCSD(T)": 1.45}, "agreement": "They agree on its sign, and span 0.15 eV (10% of ωB97M-V's).", "of_which_eV": {"zero-point": -0.24, "spin–orbit": 0.0}}, {"ion pair": "e⁻ + C2H5F → C2H5⁺ + F⁻ + e⁻", "eV": {"ωB97M-V": 9.49, "PBE0-D3(BJ)": 9.63, "r²SCAN-D4": 9.63, "B2GP-PLYP-D3(BJ)": 9.46, "CCSD(T)": 9.54}, "agreement": "They agree on its sign, and span 0.17 eV (2% of ωB97M-V's).", "of_which_eV": {"zero-point": -0.2, "spin–orbit": 0.0}}]}, {"parts": [{"species": "CH2F", "name": "fluoromethyl radical", "spins": {"CH2F": "doublet", "CH2F⁺": "singlet", "CH2F⁻": "singlet"}, "in_ωB97M-V_eV": {"adiabatic ionisation energy": 8.95, "adiabatic electron affinity": 0.22}}, {"species": "CH3", "name": "methyl radical", "spins": {"CH3": "doublet", "CH3⁺": "singlet", "CH3⁻": "singlet"}, "in_ωB97M-V_eV": {"adiabatic ionisation energy": 9.74, "adiabatic electron affinity": 0.05}}], "thresholds": [{"bond dissociation energy at 0 K": "C2H5F → CH2F + CH3", "eV": {"ωB97M-V": 3.94, "PBE0-D3(BJ)": 3.83, "r²SCAN-D4": 3.58, "B2GP-PLYP-D3(BJ)": 3.83, "CCSD(T)": 3.91}, "agreement": "They agree on its sign, and span 0.36 eV (9% of ωB97M-V's).", "of_which_eV": {"zero-point": -0.37, "spin–orbit": 0.0}}, {"dissociative ionisation": "e⁻ + C2H5F → CH2F⁺ + CH3 + 2 e⁻", "eV": {"ωB97M-V": 12.89, "PBE0-D3(BJ)": 12.98, "r²SCAN-D4": 12.83, "B2GP-PLYP-D3(BJ)": 12.84, "CCSD(T)": 12.9}, "agreement": "They agree on its sign, and span 0.15 eV (1% of ωB97M-V's).", "of_which_eV": {"zero-point": -0.31, "spin–orbit": 0.0}, "dissociation_energy_of_C2H5F⁺_into_these_in_ωB97M-V_eV": 1.56}, {"dissociative ionisation": "e⁻ + C2H5F → CH2F + CH3⁺ + 2 e⁻", "eV": {"ωB97M-V": 13.68, "PBE0-D3(BJ)": 13.82, "r²SCAN-D4": 13.73, "B2GP-PLYP-D3(BJ)": 13.6, "CCSD(T)": 13.72}, "agreement": "They agree on its sign, and span 0.22 eV (2% of ωB97M-V's).", "of_which_eV": {"zero-point": -0.33, "spin–orbit": 0.0}, "dissociation_energy_of_C2H5F⁺_into_these_in_ωB97M-V_eV": 2.35}, {"dissociative attachment": "e⁻ + C2H5F → CH2F⁻ + CH3", "eV": {"ωB97M-V": 3.72, "PBE0-D3(BJ)": 3.81, "r²SCAN-D4": 3.58, "B2GP-PLYP-D3(BJ)": 3.73, "CCSD(T)": 3.72}, "agreement": "They agree on its sign, and span 0.23 eV (6% of ωB97M-V's).", "of_which_eV": {"zero-point": -0.42, "spin–orbit": 0.0}}, {"dissociative attachment": "e⁻ + C2H5F → CH2F + CH3⁻", "eV": {"ωB97M-V": 3.89, "PBE0-D3(BJ)": 3.9, "r²SCAN-D4": 3.71, "B2GP-PLYP-D3(BJ)": 3.87, "CCSD(T)": 3.85}, "agreement": "They agree on its sign, and span 0.19 eV (5% of ωB97M-V's).", "of_which_eV": {"zero-point": -0.41, "spin–orbit": 0.0}}, {"ion pair": "e⁻ + C2H5F → CH2F⁺ + CH3⁻ + e⁻", "eV": {"ωB97M-V": 12.84, "PBE0-D3(BJ)": 13.06, "r²SCAN-D4": 12.96, "B2GP-PLYP-D3(BJ)": 12.89, "CCSD(T)": 12.85}, "agreement": "They agree on its sign, and span 0.22 eV (2% of ωB97M-V's).", "of_which_eV": {"zero-point": -0.34, "spin–orbit": 0.0}}]}, {"parts": [{"species": "CH2FCH2", "name": "2-fluoroethyl radical", "spins": {"CH2FCH2": "doublet", "CH2FCH2⁺": "singlet", "CH2FCH2⁻": "singlet"}, "in_ωB97M-V_eV": {"adiabatic ionisation energy, to CH2FCH2⁺ (rearranged)": 7.59, "adiabatic electron affinity, to CH2FCH2⁻ (as loosely held pieces)": 1.8}, "notes": ["CH2FCH2⁺ has 1 stretched or broken C–H bond (2.03 Å) and 1 new C–H contact at a bonding distance (1.11 Å).", "CH2FCH2⁻ has 1 stretched or broken C–F bond (2.87 Å). Without the long bond, its pieces are C2H4 (Hirshfeld charge -0.24) and F (Hirshfeld charge -0.76)."]}, {"species": "H", "name": "hydrogen atom", "spins": {"H": "doublet", "H⁺": "singlet", "H⁻": "singlet"}, "in_ωB97M-V_eV": {"adiabatic ionisation energy": 13.45, "adiabatic electron affinity": 0.76}}], "thresholds": [{"bond dissociation energy at 0 K": "C2H5F → CH2FCH2 + H", "eV": {"ωB97M-V": 4.35, "PBE0-D3(BJ)": 4.2, "r²SCAN-D4": 4.13, "B2GP-PLYP-D3(BJ)": 4.27, "CCSD(T)": 4.36}, "agreement": "They agree on its sign, and span 0.23 eV (5% of ωB97M-V's).", "of_which_eV": {"zero-point": -0.42, "spin–orbit": 0.0}}, {"dissociative ionisation": "e⁻ + C2H5F → CH2FCH2⁺ (rearranged) + H + 2 e⁻", "eV": {"ωB97M-V": 11.94, "PBE0-D3(BJ)": 11.92, "r²SCAN-D4": 11.9, "B2GP-PLYP-D3(BJ)": 11.97, "CCSD(T)": 12.1}, "agreement": "They agree on its sign, and span 0.20 eV (2% of ωB97M-V's).", "of_which_eV": {"zero-point": -0.37, "spin–orbit": 0.0}, "dissociation_energy_of_C2H5F⁺_into_these_in_ωB97M-V_eV": 0.61}, {"dissociative ionisation": "e⁻ + C2H5F → CH2FCH2 + H⁺ + 2 e⁻", "eV": {"ωB97M-V": 17.8, "PBE0-D3(BJ)": 17.84, "r²SCAN-D4": 17.73, "B2GP-PLYP-D3(BJ)": 17.85, "CCSD(T)": 17.96}, "agreement": "They agree on its sign, and span 0.23 eV (1% of ωB97M-V's).", "of_which_eV": {"zero-point": -0.42, "spin–orbit": 0.0}, "dissociation_energy_of_C2H5F⁺_into_these_in_ωB97M-V_eV": 6.47}, {"dissociative attachment": "e⁻ + C2H5F → CH2FCH2⁻ (as loosely held pieces) + H", "eV": {"ωB97M-V": 2.55, "PBE0-D3(BJ)": 2.62, "r²SCAN-D4": 2.58, "B2GP-PLYP-D3(BJ)": 2.44, "CCSD(T)": 2.47}, "agreement": "They agree on its sign, and span 0.18 eV (7% of ωB97M-V's).", "of_which_eV": {"zero-point": -0.46, "spin–orbit": 0.0}}, {"dissociative attachment": "e⁻ + C2H5F → CH2FCH2 + H⁻", "eV": {"ωB97M-V": 3.59, "PBE0-D3(BJ)": 3.62, "r²SCAN-D4": 3.45, "B2GP-PLYP-D3(BJ)": 3.76, "CCSD(T)": 3.64}, "agreement": "They agree on its sign, and span 0.31 eV (9% of ωB97M-V's).", "of_which_eV": {"zero-point": -0.42, "spin–orbit": 0.0}}, {"ion pair": "e⁻ + C2H5F → CH2FCH2⁺ (rearranged) + H⁻ + e⁻", "eV": {"ωB97M-V": 11.18, "PBE0-D3(BJ)": 11.34, "r²SCAN-D4": 11.22, "B2GP-PLYP-D3(BJ)": 11.46, "CCSD(T)": 11.38}, "agreement": "They agree on its sign, and span 0.28 eV (3% of ωB97M-V's).", "of_which_eV": {"zero-point": -0.37, "spin–orbit": 0.0}}]}, {"parts": [{"species": "CH3CHF", "name": "1-fluoroethyl radical", "spins": {"CH3CHF": "doublet", "CH3CHF⁺": "singlet", "CH3CHF⁻": "singlet"}, "in_ωB97M-V_eV": {"adiabatic ionisation energy": 7.76, "adiabatic electron affinity": 0.09}}, {"species": "H", "name": "hydrogen atom", "spins": {"H": "doublet", "H⁺": "singlet", "H⁻": "singlet"}, "in_ωB97M-V_eV": {"adiabatic ionisation energy": 13.45, "adiabatic electron affinity": 0.76}}], "thresholds": [{"bond dissociation energy at 0 K": "C2H5F → CH3CHF + H", "eV": {"ωB97M-V": 4.18, "PBE0-D3(BJ)": 4.01, "r²SCAN-D4": 3.94, "B2GP-PLYP-D3(BJ)": 4.11, "CCSD(T)": 4.21}, "agreement": "They agree on its sign, and span 0.27 eV (6% of ωB97M-V's).", "of_which_eV": {"zero-point": -0.39, "spin–orbit": 0.0}}, {"dissociative ionisation": "e⁻ + C2H5F → CH3CHF⁺ + H + 2 e⁻", "eV": {"ωB97M-V": 11.94, "PBE0-D3(BJ)": 11.92, "r²SCAN-D4": 11.9, "B2GP-PLYP-D3(BJ)": 11.97, "CCSD(T)": 12.1}, "agreement": "They agree on its sign, and span 0.20 eV (2% of ωB97M-V's).", "of_which_eV": {"zero-point": -0.37, "spin–orbit": 0.0}, "dissociation_energy_of_C2H5F⁺_into_these_in_ωB97M-V_eV": 0.61}, {"dissociative ionisation": "e⁻ + C2H5F → CH3CHF + H⁺ + 2 e⁻", "eV": {"ωB97M-V": 17.63, "PBE0-D3(BJ)": 17.64, "r²SCAN-D4": 17.55, "B2GP-PLYP-D3(BJ)": 17.68, "CCSD(T)": 17.81}, "agreement": "They agree on its sign, and span 0.26 eV (1% of ωB97M-V's).", "of_which_eV": {"zero-point": -0.39, "spin–orbit": 0.0}, "dissociation_energy_of_C2H5F⁺_into_these_in_ωB97M-V_eV": 6.3}, {"dissociative attachment": "e⁻ + C2H5F → CH3CHF⁻ + H", "eV": {"ωB97M-V": 4.09, "PBE0-D3(BJ)": 4.14, "r²SCAN-D4": 4.08, "B2GP-PLYP-D3(BJ)": 4.14, "CCSD(T)": 4.12}, "agreement": "They agree on its sign, and span 0.06 eV (1% of ωB97M-V's).", "of_which_eV": {"zero-point": -0.45, "spin–orbit": 0.0}}, {"dissociative attachment": "e⁻ + C2H5F → CH3CHF + H⁻", "eV": {"ωB97M-V": 3.41, "PBE0-D3(BJ)": 3.42, "r²SCAN-D4": 3.27, "B2GP-PLYP-D3(BJ)": 3.6, "CCSD(T)": 3.49}, "agreement": "They agree on its sign, and span 0.33 eV (10% of ωB97M-V's).", "of_which_eV": {"zero-point": -0.39, "spin–orbit": 0.0}}, {"ion pair": "e⁻ + C2H5F → CH3CHF⁺ + H⁻ + e⁻", "eV": {"ωB97M-V": 11.18, "PBE0-D3(BJ)": 11.34, "r²SCAN-D4": 11.22, "B2GP-PLYP-D3(BJ)": 11.46, "CCSD(T)": 11.38}, "agreement": "They agree on its sign, and span 0.28 eV (3% of ωB97M-V's).", "of_which_eV": {"zero-point": -0.37, "spin–orbit": 0.0}}]}], "notes": ["In ωB97M-V the lowest dissociative ionisation here is e⁻ + C2H5F → CH3CHF⁺ + H + 2 e⁻, at 11.94 eV. It's the lowest in the other methods too.", "In ωB97M-V the lowest dissociative attachment here is e⁻ + C2H5F → C2H5 + F⁻, at 1.49 eV. It's the lowest in the other methods too."]}, "structures": [{"species": "C2H5F", "spin": "singlet", "starts_relaxed": {"by the learned potential": 24, "by DFT": 3}, "in_ωB97X-D3(BJ)": {"parts": [{"part": "CH3", "count": 1, "distances_Å": {"C–H": [1.092, 1.092, 1.093]}, "Hirshfeld_charge_e": 0.03}, {"part": "CH2", "count": 1, "distances_Å": {"C–C": 1.511, "C–H": [1.094, 1.094]}, "Hirshfeld_charge_e": 0.11}, {"part": "F", "count": 1, "distances_Å": {"C–F": 1.395}, "Hirshfeld_charge_e": -0.13}], "zero_point_energy_eV": 1.862, "harmonic_wavenumbers_cm⁻¹": "260 418 816 902 1088 1137 1195 1307 1407 1439 1486 1506 1526 3066 3070 3113 3144 3156", "atoms_Å": "C 0.000 0.000 0.000; C 1.507 0.116 0.005; F 1.893 1.227 0.755; H -0.452 0.891 -0.441; H -0.303 -0.871 -0.588; H -0.379 -0.119 1.017; H 1.906 0.252 -1.004; H 1.978 -0.761 0.460"}}, {"species": "C2H5F⁺", "spin": "doublet", "⟨S²⟩_in_ωB97M-V": 0.75, "starts_relaxed": {"by the learned potential": 38, "by DFT": 8}, "in_ωB97X-D3(BJ)": {"parts": [{"part": "CH3", "count": 1, "distances_Å": {"C–H": [1.088, 1.088, 1.089]}, "Hirshfeld_charge_e": 0.45, "Hirshfeld_spin": 0.46}, {"part": "CH2", "count": 1, "distances_Å": {"C–C": 1.879, "C–H": [1.093, 1.093]}, "Hirshfeld_charge_e": 0.47, "Hirshfeld_spin": 0.36}, {"part": "F", "count": 1, "distances_Å": {"C–F": 1.29}, "Hirshfeld_charge_e": 0.07, "Hirshfeld_spin": 0.18}], "zero_point_energy_eV": 1.74, "harmonic_wavenumbers_cm⁻¹": "196 284 444 498 708 726 1210 1228 1268 1317 1414 1423 1503 3065 3081 3196 3245 3256", "atoms_Å": "C 0.000 0.000 0.000; C 1.871 0.172 -0.027; F 2.120 1.220 0.684; H -0.280 0.950 -0.450; H -0.095 -0.893 -0.616; H -0.160 -0.111 1.070; H 1.988 0.322 -1.104; H 2.112 -0.773 0.467"}}], "notes_on_the_results": {"doubts": ["ωB97M-V is 0.40 eV from CCSD(T) for the vertical ionisation energy, so the main value is unsure."]}, "run_times": ["search over shapes, conformers and spins, with the learned potential OrbMol-v2, 3 runs (7 to 8 atoms): 15 to 18 s each on 4 vCPUs (AMD EPYC).", "ωB97X-D3(BJ) relaxations of a neutral species, with its vibrations, and its single points in four functionals and with spin–orbit coupling, and its ions at that structure, its Hartree–Fock orbitals and its dipole in small fields, in PySCF, 8 runs (1 to 8 atoms): 6 to 199 s each on 4 vCPUs (AMD EPYC).", "CCSD(T) in a quadruple-zeta basis, in PySCF, 23 runs (1 to 8 atoms): 4 to 190 s each on 4 vCPUs (AMD EPYC).", "search over the ions' shapes, conformers and spins, with the learned potential OrbMol-v2, 6 runs (4 to 8 atoms): 16 to 68 s each on 4 vCPUs (AMD EPYC).", "ωB97X-D3(BJ) relaxations of a cation, with its vibrations, and its single points in four functionals and with spin–orbit coupling, in PySCF, 8 runs (1 to 8 atoms): 4 to 225 s each on 4 vCPUs (AMD EPYC, Intel Xeon).", "ωB97X-D3(BJ) relaxations of an anion, in PySCF (8 atoms): 100 s on 4 vCPUs (AMD EPYC).", "ωB97X-D3(BJ) relaxations of an anion, with its vibrations, and its single points in four functionals and with spin–orbit coupling, in PySCF, 7 runs (1 to 7 atoms): 4 to 429 s each on 4 vCPUs (AMD EPYC, Intel Xeon)."]}